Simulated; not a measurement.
{"formula": "Pt3Ag7", "space_group": "Amm2", "property": "orbital make-up of the electronic states", "method": {"name": "r²SCAN, with Löwdin's projections of the states", "program": "our DFT code", "known_error": "In our tests on 61 crystals, our DFT code and VASP agreed within 0.05 eV on a centre and 1 point on a share nine times in ten, but another choice of orbitals often changes a share by 10 to 60% of itself, and typically moves a centre by 0.1 eV, or by 0.3 for an early metal's d and 0.7 for a metal's p."}, "notes": ["Our DFT code projects the states on free atoms' orbitals, made orthogonal by Löwdin's method, and our own script averages over energy, so counts and shares are approximate.", "A shell's centre is the mean energy of the middle 80% of its filled states, over all its element's atoms, and its marks are the means around their 10% and 90% points. Its count includes its share of the bonds, so a formally empty shell has one too.", "Energies are from the Fermi level, and states are counted down to −12 eV. A shell may have gaps between its marks, so its centre is a mean and needn't be a level. Weight in a distant band can pull a mark far out, and the centre too.", "Densities of states are of both spins, and are converged to about 5%, except beside narrow peaks and in dips. Those at the Fermi level are averaged over about 0.1 eV, so beside a steep edge they take in its tail.", "These states are calculated without spin–orbit coupling, which would split Pt 5d."], "caution": "Some of these results are doubtful; see the notes after them.", "values": {"filled_shells": {"Pt 5d": {"electrons_per_atom": 9.3, "centre_eV": -2.29, "lower_mark_eV": -5.1, "upper_mark_eV": -0.6}, "Ag 4d": {"electrons_per_atom": 9.8, "centre_eV": -4.54, "lower_mark_eV": -6.0, "upper_mark_eV": -2.7}}, "states_at_the_fermi_level_per_eV_per_atom": 0.29, "mean_states_per_eV_per_atom_in_ranges_from_the_fermi_level": {"−1.5 to 0 eV": 0.87, "−0.3 to 0 eV": 0.52, "0 to 0.3 eV": 0.27, "0 to 1.5 eV": 0.27}, "shares_at_the_fermi_level_percent": {"Pt 5d": 43, "Ag 4d": 12, "the rest": 45}, "states_at_the_fermi_level_per_eV_per_atom_of_its_element": {"Pt 5d": 0.41, "Ag 4d": 0.051}}, "structure": {"cell": {"a": 4.087, "b": 4.084, "c": 19.827}, "sites": [["Pt", "2a", 0, 0, 0], ["Pt", "2a", 0, 0, 0.4026], ["Pt", "2b", 0.5, 0, 0.0979], ["Ag", "2a", 0, 0, 0.1988], ["Ag", "2a", 0, 0, 0.5988], ["Ag", "2a", 0, 0, 0.8021], ["Ag", "2b", 0.5, 0, 0.3018], ["Ag", "2b", 0.5, 0, 0.5004], ["Ag", "2b", 0.5, 0, 0.698], ["Ag", "2b", 0.5, 0, 0.9015]], "relaxed_in": "r²SCAN", "starting_structure": "a calculated one from the Alexandria database"}, "ground_state": {"method": "r²SCAN", "program": "our DFT code", "energy_above_hull_meV_per_atom": 53, "magnetic_order": "none"}, "notes_on_the_results": {"notes": ["Within 1.5 eV of the Fermi level the density of states, per eV and atom and averaged over about 0.1 eV, is highest (1.31) at the lower end of that range. Within 1.5 eV of the Fermi level it is lowest (0.24) at +0.80 eV.", "The rest of the states lies in shells that aren't named, such as most elements' outer s, or in no orbital, as between the atoms. At the Fermi level it is so large that the named shells are a poor description. Most metals' empty p shells aren't projected on, so their neighbours' counts and shares take in part of that weight.", "The remaining notes are on the crystal's structure and ground state.", "Another structure of this formula, one from Alexandria in space group C2/m, lies 9 meV per atom below the crystal."]}, "run_times": {"this_property": ["Our DFT code, r²SCAN single point with density of states (10 atoms, 9×9×9 k-mesh, 16×16×16 k-mesh for the density of states): 2.3 min on 16 vCPUs (Intel Xeon)."]}}